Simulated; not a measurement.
{"formula": "RbMgCl3", "space_group": "P6_3/mmc", "property": "surface energy and band edges", "of": {"face": "(1 0 -1 1)", "terminations": ["Cl (out of RbCl3), with RbCl at 0.48 Å beneath it as cut", "RbCl2 (out of RbCl3), with RbCl at 0.48 Å beneath it as cut"]}, "method": {"name": "r²SCAN+rVV10 on a slab, with HSE06 for the band edges that are marked so", "program": "dft", "known_error": "In our tests on ten faces, ionisation energies were on average 0.4 eV off in HSE06 and 0.8 in r²SCAN, and up to 1.1 and 1.7 too low (MgO), and seven faces' affinities 0.3 and 0.4 eV off on average, and up to 0.9 and 1.2; the surface energy is untested."}, "notes": ["The band edges are the crystal's own, and leave out the face's states in the gap, which either side may hold.", "The cut shares one plane's atoms unevenly between the two sides, and a face that ends in a whole plane can have very different values.", "The cut breaks 19.3 Rb–Cl (3.52 to 3.62 Å) and 3.2 Mg–Cl (2.46 Å) bonds per nm², for the two new faces together.", "The slab's two sides differ, so its energy and stress are their means, and any pair of numbers is in the order of the terminations.", "The slab is bare and stoichiometric. A learned potential (PET-OMat) chose its cut and starting positions, from which r²SCAN+rVV10 relaxed it, with its middle held. A reconstruction may have been missed.", "The remaining notes are on the crystal's structure and ground state.", "The gap of a halide in r²SCAN+rVV10 is typically 25 to 35% too narrow, by our tests."], "caution": "Some of these results are doubtful; see the notes after them.", "values": {"mean_surface_energy_J_per_m2": 0.34, "ionisation_energy_eV": [7.2, 6.87], "electron_affinity_eV": [1.38, 1.05], "ionisation_energy_hse06_eV": [7.78, 7.45], "electron_affinity_hse06_eV": [1.34, 1.01], "empty_surface_states_below_conduction_bottom_eV": 0.22, "mean_tensile_surface_stress_averaged_over_directions_N_per_m": 0.1, "outer_atoms_move_out_from_slab_middle_A": [{"Cl": -0.24}, {"Cl": {"least": -0.19, "greatest": 0.02}, "Rb": -0.34}]}, "structure": {"cell": {"a": 7.036, "c": 11.773}, "sites": [["Rb", "2a", 0, 0, 0], ["Rb", "2c", "1/3", "2/3", 0.25], ["Mg", "4f", "1/3", "2/3", 0.6184], ["Cl", "6g", 0.5, 0, 0], ["Cl", "6h", 0.8274, 0.6548, 0.25]], "relaxed_in": "r²SCAN+rVV10", "starting_structure": "a calculated one from the Materials Project", "slab": {"atoms": 60, "thickness_A": 16.2, "surface_cell": {"a": 7.04, "b": 13.72, "gamma": 75.1}}}, "ground_state": {"method": "r²SCAN+rVV10", "program": "dft", "energy_above_hull_meV_per_atom": 0, "magnetic_order": "none"}, "notes_on_the_results": {"notes": ["The lowest of the face's empty states lies only 1.27 eV under the lower of the two vacuum levels. If it's on that side, it may reach well outside the face.", "Another cut of this face gives 0.38 J/m², as the mean of its two sides."]}, "run_times": {"this_property": ["The learned potential PET-OMat, first guess at the structure, which DFT may not use (20 atoms): 14 s on 4 vCPUs (Intel Xeon).", "The learned potential PET-OMat, screening and relaxations of candidate slabs, 4 runs: from 1.8 min (at most 128 atoms, 1 face) to 9.1 min (at most 128 atoms, 13 faces) on 16 vCPUs (AMD EPYC), summing to 20 min.", "r²SCAN+rVV10 single point, 11 runs (cell with vacuum): from 23 s (40 atoms, 2 k-points) to 1.8 min (100 atoms, 6 k-points) on 16 vCPUs (Intel Xeon), summing to 7.9 min.", "r²SCAN+rVV10 single point, 11 runs: from 12 s (20 atoms, 30 k-points) to 1.8 min (40 atoms, 6 k-points, cell with vacuum) on 4 vCPUs, summing to 7.9 min.", "r²SCAN+rVV10 relaxation in a fixed cell, 3 runs (cell with vacuum): from 54 s (40 atoms, 6 k-points, 4 steps) to 68 s (60 atoms, 3 k-points, 5 steps) on 4 vCPUs, summing to 3.1 min.", "r²SCAN+rVV10 relaxation in a fixed cell, 7 runs (cell with vacuum): from 27 s (60 atoms, 6 k-points, 5 steps) to 89 s (100 atoms, 3 k-points, 6 steps) on 16 vCPUs, summing to 6.8 min.", "r²SCAN+rVV10 single point with band energies, 5 runs (cell with vacuum): from 70 s (60 atoms, 6 k-points, bands at 14 k-points) to 5.4 min (100 atoms, 6 k-points, bands at 14 k-points) on 16 vCPUs (Intel Xeon), summing to 13 min.", "r²SCAN+rVV10 single point with band energies (20 atoms, 18 k-points, bands at 1 k-point): 7 s on 4 vCPUs (AMD EPYC).", "HSE06 single point, 6 runs: from 19 s (20 atoms, 18 k-points) to 3.0 min (40 atoms, 4 k-points, cell with vacuum) on 16 vCPUs (Intel Xeon), summing to 9.2 min.", "Together these used 16 vCPU-hours.", "These runs were for 5 cuts of its faces together."]}}